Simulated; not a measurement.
{"formula": "KSnAs", "space_group": "P6_3mc", "property": "electric field gradients and quadrupole couplings", "method": {"name": "r²SCAN+rVV10", "program": "dft", "known_error": "In our tests on 74 crystals, 83 quadrupole couplings of various elements lay typically 10% from the measured ones, and within 25% four times in five, though small ones can be far off."}, "notes": ["The gradients are for atoms at rest. Vzz is the tensor's principal value of largest size. A coupling is the size of eQVzz/h, for the isotope's tabulated quadrupole moment Q (Stone, IAEA, INDC(NDS)-0833, 2021).", "Spin–orbit coupling is left out, which can move the gradients at and beside Sn. In our tests it moved some heavy elements' by next to nothing, and Bi's in Bi₂Se₃ by over half."], "caution": "The crystal's structure or ground state is in some doubt; see the notes after the results.", "structure": {"cell": {"a": 4.115, "c": 12.682}, "sites": [["K", "2b", "1/3", "2/3", 0], ["Sn", "2a", 0, 0, 0.2181], ["As", "2b", "1/3", "2/3", 0.3221]], "relaxed_in": "r²SCAN+rVV10", "starting_structure": "a measured one from the Crystallography Open Database"}, "values": {"sites": {"K": {"Vzz_1e21_V_per_m2": -1.01, "asymmetry": 0.0, "isotope": "39K", "quadrupole_coupling_size_MHz": 1.47, "highest_NQR_line_MHz": 0.735}, "Sn": {"Vzz_1e21_V_per_m2": -16.9, "asymmetry": 0.0}, "As": {"Vzz_1e21_V_per_m2": -7.85, "asymmetry": 0.0, "Vzz_axis": "along c", "isotope": "75As", "quadrupole_coupling_size_MHz": 59.1, "highest_NQR_line_MHz": 29.5}}}, "ground_state": {"method": "r²SCAN+rVV10", "program": "dft", "energy_above_hull_meV_per_atom": 0, "magnetic_order": "none"}, "notes_on_the_results": {"notes": ["By Löwdin's projections, As's p orbital along the axis of Vzz holds 1.43 electrons, and the two across it 1.21 each on average. These counts move charge from anions to cations, so they compare only between sites with like neighbours, and to about 0.03 electron. In our tests such counts followed large changes of a gradient, but not always those of about 10%.", "The remaining notes are on the crystal's structure and ground state.", "At its size, the gap in r²SCAN+rVV10 is typically 20 to 40% too narrow, by our tests, and can be under half the real one."]}, "run_times": {"this_property": ["r²SCAN+rVV10 single point with electric field gradients (6 atoms, 243 k-points): 11 s on 4 vCPUs (AMD EPYC).", "r²SCAN+rVV10 single point (6 atoms, 243 k-points): 11 s on 4 vCPUs (AMD EPYC).", "Together these used 88 vCPU-seconds."]}}